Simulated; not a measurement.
{"formula": "Li4Be3(PO4)3Cl", "space_group": "P-43n", "property": "Seebeck coefficient against doping and temperature", "of": {"carriers": "electrons"}, "method": {"name": "Boltzmann equation at a constant relaxation time, on HSE06's bands with spin–orbit coupling, as our own script fitted them to its levels and r²SCAN's", "program": "The DFT code and BoltzTraP2 26.3.1", "known_error": "In our only tests with gaps over 1 eV in r²SCAN, on three oxides and TiCoSb, whose gaps reach 2.2 eV, it fell short of all 14 measured coefficients, typically by a third."}, "notes": ["BoltzTraP2 interpolated the bands from 18 k-points that symmetry leaves distinct, and misses further points near the edges by about 3 meV.", "Each mass is that of one parabolic band with as many electrons and the same conductivity or Seebeck coefficient.", "While one sign of carrier conducts, the coefficient depends on how the relaxation time changes with energy, and not on its length. The second set of values has scattering in proportion to the density of states, which in doped crystals missed measurements by more, nearly always falling short, and sometimes had the wrong sign.", "The highest power factor is sought among the dopings of 10¹⁷ to 10²¹ per cm³ that give the coefficient the carriers' own sign, and leave the Fermi level within 0.5 eV of the gap.", "Doping only moves the Fermi level in the static crystal's bands, which is crude at 10²¹ per cm³. Phonon drag and polarons are left out, and whether the crystal can be so doped or so heated isn't calculated.", "The remaining notes are on the crystal's structure and ground state.", "The gap in r²SCAN is typically 20 to 30% too narrow, by our tests."], "caution": "Some of these results are doubtful; see the notes after them.", "values": {"net_doping_per_cm3": [1e+18, 1e+19, 1e+20, 1e+21], "seebeck_coefficient_microvolt_per_K": {"300 K": [-418, -226, -75, null], "600 K": [-508, -312, -136, null], "900 K": [-563, -366, -180, null]}, "seebeck_coefficient_with_scattering_by_density_of_states_microvolt_per_K": {"300 K": [-372, -184, -47, null], "600 K": [-460, -265, -97, null], "900 K": [-513, -316, -137, null]}, "conductivity_over_relaxation_time_1e18_per_ohm_m_s": {"300 K": [0.05, 0.5, 4.7, null], "600 K": [0.048, 0.48, 4.7, null], "900 K": [0.047, 0.47, 4.6, null]}, "fermi_level_above_the_conduction_band_bottom_eV": {"300 K": [-0.06, 0.01, 0.13, null], "600 K": [-0.18, -0.05, 0.12, null], "900 K": [-0.31, -0.13, 0.09, null]}, "conductivity_mass_in_electron_masses": {"300 K": [0.56, 0.57, 0.59, null], "600 K": [0.58, 0.58, 0.6, null], "900 K": [0.6, 0.6, 0.61, null]}, "seebeck_mass_in_electron_masses": {"300 K": [0.56, 0.56, 0.56, null], "600 K": [0.56, 0.56, 0.57, null], "900 K": [0.57, 0.57, 0.58, null]}, "highest_power_factor_over_relaxation_time_1e10_W_per_m_K2_s": {"300 K": 3.0, "600 K": 8.7, "900 K": 16}, "doping_at_that_power_factor_per_cm3": {"300 K": 3e+19, "600 K": 1e+20, "900 K": 2e+20}, "seebeck_coefficient_at_that_power_factor_microvolt_per_K": {"300 K": -137, "600 K": -124, "900 K": -135}, "gap_of_these_bands_eV": 8.14}, "structure": {"cell": {"a": 8.013}, "sites": [["Li", "8e", 0.1745, 0.1745, 0.1745], ["Be", "6c", 0.25, 0.5, 0], ["P", "6d", 0.25, 0, 0.5], ["O", "24i", 0.085, 0.3649, 0.6434], ["Cl", "2a", 0, 0, 0]], "relaxed_in": "r²SCAN", "starting_structure": "a measured one from the Crystallography Open Database"}, "ground_state": {"method": "r²SCAN", "program": "dft", "energy_above_hull_meV_per_atom": 0, "magnetic_order": "none"}, "notes_on_the_results": {"notes": ["The bands are r²SCAN's, corrected by a fit to HSE06's own levels at 21 k-points. Near the edges the fit misses a point that is left out of it by about 11 meV, on average.", "The bands have a gap of 8.14 eV, against a gap of 7.07 eV in r²SCAN with spin–orbit coupling.", "Within 0.3 eV of their bottom, the conduction bands have minima at Γ (one valley). Near the valence band's top the fit misses one of HSE06's own levels by 198 meV.", "A null Seebeck coefficient at one doping is where the Fermi level would lie over 0.5 eV beyond the gap, which wasn't calculated."]}, "run_times": {"this_property": ["r²SCAN+SOC single point with band energies, 3 runs (46 atoms, 3×3×3 k-mesh): from 21 s (bands at 4 k-points) to 2.0 min (bands at 36 k-points) on 16 vCPUs (Intel Xeon), summing to 3.2 min.", "Gaussian-process model of a hybrid's correction to the bands, 3 runs: 2 s each on 4 vCPUs (AMD EPYC), summing to 6 s.", "HSE06+SOC single point with band energies, 2 runs (46 atoms, 2×2×2 k-mesh, light settings): 5.4 min (bands at 8 k-points) and 5.5 min (bands at 9 k-points) on 32 vCPUs (Intel Xeon).", "BoltzTraP2, band interpolation and Boltzmann transport (46 atoms, 52 bands, 18 irreducible k-points): 6 s on 4 vCPUs (AMD EPYC).", "BoltzTraP2, band interpolation and search for valleys (46 atoms, 52 bands, 18 irreducible k-points): 3 s on 4 vCPUs (AMD EPYC).", "Together these used 6.7 vCPU-hours."]}}